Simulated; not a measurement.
{"formula": "Sr2TiO3F2", "space_group": "P4/nmm", "property": "point defect", "of": {"defect": "Ti vacancy"}, "method": {"name": "HSE06 supercell at one k-point, with the atoms held where r²SCAN left them after a search in PBEsol, and corrected for its size", "program": "VASP 6.6.1, with our DFT code for the band gap and the permittivities, and pydefect 0.10.1 for the correction"}, "notes": ["Charges from +2 to −4 were calculated, in a supercell of 128 atoms whose images lie 10.7 Å apart. There, at one mean-value k-point, away from Γ, VASP relaxed 50 defect structures with PBEsol, and then, with r²SCAN, the best at each charge that the defect held. A relaxation stops, often at its first step in the second functional, once it is predicted to gain under 4 meV more in the first or 8 meV in the second, and that gain is counted. One that runs out of steps may have up to 50 meV left. The size correction (after Kumagai and Oba) uses a static permittivity of 10 to 22 by axis.", "The remaining notes are on the crystal's structure and ground state.", "The gap in r²SCAN is typically 20 to 30% too narrow, by our tests."], "caution": "Some of these results are doubtful; see the notes after them.", "structure": {"origin_choice": 2, "cell": {"a": 3.778, "c": 15.694}, "sites": [["Sr", "2c", 0.25, 0.25, 0.0967], ["Sr", "2c", 0.25, 0.25, 0.3966], ["Ti", "2c", 0.25, 0.25, 0.7372], ["O", "2c", 0.25, 0.25, 0.8484], ["O", "4f", 0.75, 0.25, 0.2948], ["F", "2a", 0.75, 0.25, 0], ["F", "2c", 0.25, 0.25, 0.5566]], "relaxed_in": "r²SCAN", "starting_structure": "a calculated one from the Materials Cloud three-dimensional crystals database, as copied in the data set Massive Atomic Diversity"}, "values": {"stable_charges": null, "transition_levels": null}, "ground_state": {"method": "r²SCAN", "program": "our DFT code", "energy_above_hull_meV_per_atom": 75, "magnetic_order": "none"}, "notes_on_the_results": {"notes": ["VASP then ran HSE06 on seven of the defect's structures and on the perfect cell, with the atoms held. Those are the states that were stable in r²SCAN or might become so, and the hybrid hasn't tested any other charge. The valence-band top is the perfect cell's highest level, moved by r²SCAN's step from its k-point to the true top, and the gap of 4.0 eV is HSE06's by our DFT code.", "Its levels in HSE06 aren't settled, since not every run finished soundly.", "Counting from the valence-band top, the study from r²SCAN's energies, in the same gap, has (+2/+1) at 0.48 eV; (+1/0) at 0.66 eV; (0/−1) at 1.33 eV; (−1/−2) at 1.61 eV; (−2/−3) at 2.13 eV; (−3/−4) at 3.00 eV.", "These further numbers aren't settled. By HSE06's own states, at +1, 0, −1, −2, −3 and −4, (+1/0) lies 0.72 eV above the valence-band top, (0/−1) lies 1.41 eV above the valence-band top, (−1/−2) lies 1.69 eV above the valence-band top, (−2/−3) lies 1.66 eV below the conduction-band bottom and (−3/−4) lies 1.00 eV below the conduction-band bottom."], "on_the_method": {"known_error": "This sort of defect wasn't checked systematically, but donors' levels deeper than 0.1 eV were 0.3 eV from measured ones on average, and anion vacancies' 0.5 eV."}}, "run_times": {"this_property": ["Our DFT code, r²SCAN single point (16 atoms, 36 k-points): 7 s on 4 vCPUs (AMD EPYC).", "Our DFT code, HSE06 single point with band energies (16 atoms, 36 k-points, bands at 2 k-points): 45 s on 16 vCPUs (AMD EPYC).", "Our DFT code, r²SCAN single point with band energies (16 atoms, 98 k-points, bands at 4 k-points): 12 s on 4 vCPUs (AMD EPYC).", "Our DFT code, r²SCAN DFPT Γ-point phonons, permittivity and Born charges with their ground state (16 atoms, 36 k-points, further k-points of its own for the field's response): 26 s on 16 vCPUs (AMD EPYC).", "pydefect, finite-size charge corrections, 48 runs: 2 to 5 s each on 4 vCPUs, summing to 2.5 min.", "Its runs, timed or not, include those on the perfect crystal, and the semilocal search for the defect's structures."]}}